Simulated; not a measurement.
{"formula": "CsFe(HPO4)F2", "space_group": "C222_1", "property": "refractive index and optical absorption", "method": {"name": "r²SCAN+U by independent particles, moved to HSE06's gap, without excitons, local fields, phonons or spin–orbit coupling", "program": "dft", "known_error": "We have no test on magnets, and in our tests on 54 other crystals with direct gaps over 1.2 eV, it missed the refractive index measured below the gap by 3% on average."}, "notes": ["In a magnet one shift for all transitions is crude, and those within an ion's own shell, which colour many such crystals, are missing.", "The onsets share the error of HSE06's gap. In our tests on 44 magnetic insulators of 3d metals, HSE06 missed the measured gap, mostly an edge of absorption, by 0.7 eV on average, and was usually too wide.", "The remaining notes are on the crystal's structure and ground state.", "In our tests on oxides, the gap in r²SCAN with a U missed measured ones by 0.5 eV on average, and was about as often too wide as too narrow.", "r²SCAN+U can choose the wrong magnetic order, or give one to a crystal that really has none."], "structure": {"cell": {"a": 9.799, "b": 11.77, "c": 9.921}, "sites": [["Cs", "4a", 0.2307, 0, 0], ["Cs", "4b", 0, 0.2643, 0.25], ["Fe", "8c", 0.127, 0.3645, 0.8837], ["H", "8c", 0.1236, 0.0286, 0.6296], ["P", "8c", 0.1388, 0.2107, 0.6106], ["O", "8c", 0.044, 0.2976, 0.5456], ["O", "8c", 0.0662, 0.0923, 0.5948], ["O", "8c", 0.1646, 0.2353, 0.7597], ["O", "8c", 0.2255, 0.291, 0.0342], ["F", "4a", 0.5939, 0, 0], ["F", "4b", 0, 0.5592, 0.25], ["F", "8c", 0.2171, 0.0603, 0.3047]], "relaxed_in": "r²SCAN+U (U = 2.5 eV on Fe)", "starting_structure": "a calculated one from the Materials Cloud three-dimensional crystals database, as copied in the data set Massive Atomic Diversity"}, "values": {"refractive_index_at_long_wavelengths": 1.62, "electronic_permittivity": 2.61, "refractive_index_at_589_nm": 1.64, "refractive_index_at_589_nm_by_polarisation": {"along a": 1.64, "along b": 1.62, "along c": 1.65}, "birefringence_at_long_wavelengths": 0.022, "birefringence_at_589_nm": 0.027, "abbe_number": 34, "onset_of_direct_absorption_at_1_per_μm_eV": 4.34, "onset_above_band_gap_eV": 0.0, "onset_of_direct_absorption_at_10_per_μm_eV": 4.37, "direct_absorption_at_589_nm_per_μm": 0, "efficiency_of_an_ideal_solar_cell_0.5_μm_thick_by_direct_absorption_percent": 0.0}, "ground_state": {"method": "r²SCAN+U", "program": "dft", "energy_above_hull_meV_per_atom": 0, "magnetic_order": "antiferromagnetic"}, "notes_on_the_results": {"notes": ["Every transition is moved up by 1.19 eV, which makes the least direct gap 4.34 eV, as in HSE06. That is also its band gap.", "The transition across r²SCAN+U's least direct gap is weak: its Kane energy 2|p|²/m is 0.07 eV, as a mean over polarisations (0.04 along a, 0.00 along b and 0.18 along c). Several states lie at each end, and the Kane energy is summed over those at one end. No transition at that point up to 3.0 eV higher has a mean Kane energy of 1 eV. But absorption is strong just above that gap, so the transition across the least direct gap doesn't describe the edge.", "The polarisations' onsets lie close together: their spread, from where one reaches 1 per μm to where all do, is 0.03 eV.", "Up to 11 eV, the mean ε₂, smoothed, has peaks of 0.84 at 4.6 eV, 1.2 at 6.2 eV, 0.48 at 8.2 eV and 0.59 at 8.8 eV."]}, "run_times": {"this_property": ["HSE06 single point with band energies (80 atoms, 4 k-points, bands at 5 k-points, spin-polarised): 2.6 min on 32 vCPUs (AMD EPYC).", "r²SCAN+U single point with independent-particle optics (80 atoms, 36 k-points, 281 empty bands, spin-polarised): 67 min on 32 vCPUs (AMD EPYC).", "r²SCAN+U single point with independent-particle optics (80 atoms, 36 k-points, 1 k-point for the optics, 165 empty bands, spin-polarised): 4.7 min on 16 vCPUs (AMD EPYC).", "Together these used 39 vCPU-hours."]}}